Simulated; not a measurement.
{"material": "amorphous Sr₀.₉Al₀.₁O₁.₀₅ on GaN", "family": "amorphous insulators on GaN and silicon carbide", "design": {"channel": "GaN", "host": "Sr", "guest": "Al", "share": 0.1, "nitrogen": 0}, "what": "one periodic stack of amorphous Sr₀.₉Al₀.₁O₁.₀₅ and GaN(0001), with two interfaces", "formula": "Al6Ga120Sr49H18N120O67", "method": "Quenched from the melt with the learned potential PET-MAD, and partly relaxed in r²SCAN with the channel's inner planes held. The barriers use this stack's line-up, HSE06 edges for the channel, and dielectric-dependent PBE0 edges for the vibrating glass. The channel is two mirrored halves, whose backs are capped with hydrogen and face each other across a gap.", "check_against_measurements": {"summary": "Barriers for holes were compared with 18 photoemission values from three groups, mostly of simple oxides on GaN. A change of insulator within one group's values was 0.63 eV off, against 1.03 eV for predicting no change, but among the metal oxides alone it was hardly better than predicting no change. Barriers for electrons failed the same check (1.6 eV off, no better than no change), and oxynitrides, the interface's own dipole and the other properties are unchecked.", "properties": {"barrier for holes": {"bar": "missed, with an error in a change of 0.63 eV, where 0.5 was allowed and predicting no change gives 1.03", "least_change_taken_as_resolved": "0.65 eV"}}, "failed": {"barrier for electrons": "an error in a change of 1.63 eV, against a bar of 0.50 and 1.60 for predicting no change"}}, "known_limit": "Against 12 measured cases on GaN and SiC, ten of this method's conduction edges were within about 0.8 eV, as often high as low. MgO's was about 3 eV too low, and that of an oxide of Al and Ti 1.5 eV too high. So a change in the barrier for electrons between insulators was no better than predicting none.", "caveats": ["By our own rule, a cell is partly crystallised if its cations' strongest Bragg peak is over half a perfect crystal's. Glassy ones have 0.15 to 0.4 of it, and some lie between.", "The hybrid's gaps of these glasses can miss those of real films by about 2 eV either way. Silica's is 9.9 eV against a measured 8.9 (Afanas'ev and Stesmans, 2000), and MgO's barriers on GaN are 2.3 eV for holes and 0.1 for electrons, against a measured 1.2 and 2.8 (Supardan and colleagues, 2019)."], "quench_ps": 13.8, "partly_crystallised": false, "strongest_bragg_peak_of_the_cations": 0.193, "barriers_ev": {"electrons": 2.055, "holes": -0.7}, "r2scan_gap_at_one_k_point_ev": 0.534, "largest_force_left_ev_angstrom": 0.059, "structure_from_learned_potential": {"lattice_angstrom": [[9.567, 5.524, 0.0], [-9.567, 5.524, 0.0], [0.0, 0.0, 52.557]], "sites_fractional": [["Ga", 0.0022, 0.5029, 0.5312], ["Ga", 0.1665, 0.8377, 0.5367], ["Ga", 0.0025, 0.0009, 0.537], ["Ga", 0.1659, 0.3317, 0.5307], ["Ga", 0.3291, 0.6652, 0.5348], ["Ga", 0.3388, 0.1705, 0.5376], ["Ga", 0.5026, 0.5084, 0.5314], ["Ga", 0.6692, 0.835, 0.5266], ["Ga", 0.5052, 0.0009, 0.5391], ["Ga", 0.6703, 0.3357, 0.5263], ["Ga", 0.8306, 0.6606, 0.5355], ["Ga", 0.8373, 0.1699, 0.5346], ["N", 0.1697, 0.6735, 0.5218], ["N", 0.3402, 0.0038, 0.5244], ["N", 0.1711, 0.1653, 0.5225], ["N", 0.3317, 0.502, 0.5204], ["N", 0.4992, 0.8338, 0.5231], ["N", 0.5024, 0.3375, 0.5219], ["N", 0.6715, 0.67, 0.5201], ["N", 0.8363, 0.0035, 0.522], ["N", 0.6669, 0.1648, 0.5227], ["N", 0.8355, 0.5017, 0.5197], ["N", 0.9971, 0.8316, 0.5231], ["N", 0.9998, 0.3324, 0.5201], ["Ga", 0.1677, 0.669, 0.4847], ["Ga", 0.334, 0.0003, 0.4863], ["Ga", 0.1674, 0.1653, 0.485], ["Ga", 0.3325, 0.5008, 0.4837], ["Ga", 0.4973, 0.8334, 0.4844], ["Ga", 0.4974, 0.3325, 0.4838], ["Ga", 0.6682, 0.6658, 0.4831], ["Ga", 0.8369, 0.0026, 0.4841], ["Ga", 0.6662, 0.1634, 0.4843], ["Ga", 0.8353, 0.5024, 0.4829], ["Ga", 0.0002, 0.8334, 0.4857], ["Ga", 0.9998, 0.3332, 0.4836], ["N", 0.0, 0.5, 0.4723], ["N", 0.1667, 0.8333, 0.4723], ["N", 0.0, 0.0, 0.4723], ["N", 0.1667, 0.3333, 0.4723], ["N", 0.3333, 0.6667, 0.4723], ["N", 0.3333, 0.1667, 0.4723], ["N", 0.5, 0.5, 0.4723], ["N", 0.6667, 0.8333, 0.4723], ["N", 0.5, 0.0, 0.4723], ["N", 0.6667, 0.3333, 0.4723], ["N", 0.8333, 0.6667, 0.4723], ["N", 0.8333, 0.1667, 0.4723], ["Ga", 0.0, 0.5, 0.435], ["Ga", 0.1667, 0.8333, 0.435], ["Ga", 0.0, 0.0, 0.435], ["Ga", 0.1667, 0.3333, 0.435], ["Ga", 0.3333, 0.6667, 0.435], ["Ga", 0.3333, 0.1667, 0.435], ["Ga", 0.5, 0.5, 0.435], ["Ga", 0.6667, 0.8333, 0.435], ["Ga", 0.5, 0.0, 0.435], ["Ga", 0.6667, 0.3333, 0.435], ["Ga", 0.8333, 0.6667, 0.435], ["Ga", 0.8333, 0.1667, 0.435], ["N", 0.1667, 0.6667, 0.4228], ["N", 0.3333, 1.0, 0.4228], ["N", 0.1667, 0.1667, 0.4228], ["N", 0.3333, 0.5, 0.4228], ["N", 0.5, 0.8333, 0.4228], ["N", 0.5, 0.3333, 0.4228], ["N", 0.6667, 0.6667, 0.4228], ["N", 0.8333, 1.0, 0.4228], ["N", 0.6667, 0.1667, 0.4228], ["N", 0.8333, 0.5, 0.4228], ["N", 0.0, 0.8333, 0.4228], ["N", 1.0, 0.3333, 0.4228], ["Ga", 0.1667, 0.6667, 0.3856], ["Ga", 0.3333, 1.0, 0.3856], ["Ga", 0.1667, 0.1667, 0.3856], ["Ga", 0.3333, 0.5, 0.3856], ["Ga", 0.5, 0.8333, 0.3856], ["Ga", 0.5, 0.3333, 0.3856], ["Ga", 0.6667, 0.6667, 0.3856], ["Ga", 0.8333, 1.0, 0.3856], ["Ga", 0.6667, 0.1667, 0.3856], ["Ga", 0.8333, 0.5, 0.3856], ["Ga", 0.0, 0.8333, 0.3856], ["Ga", 1.0, 0.3333, 0.3856], ["N", 0.0, 0.5, 0.3734], ["N", 0.1667, 0.8333, 0.3734], ["N", 0.0, 0.0, 0.3734], ["N", 0.1667, 0.3333, 0.3734], ["N", 0.3333, 0.6667, 0.3734], ["N", 0.3333, 0.1667, 0.3734], ["N", 0.5, 0.5, 0.3734], ["N", 0.6667, 0.8333, 0.3734], ["N", 0.5, 0.0, 0.3734], ["N", 0.6667, 0.3333, 0.3734], ["N", 0.8333, 0.6667, 0.3734], ["N", 0.8333, 0.1667, 0.3734], ["Ga", 0.0, 0.5, 0.3362], ["Ga", 0.1667, 0.8333, 0.3362], ["Ga", 0.0, 0.0, 0.3362], ["Ga", 0.1667, 0.3333, 0.3362], ["Ga", 0.3333, 0.6667, 0.3362], ["Ga", 0.3333, 0.1667, 0.3362], ["Ga", 0.5, 0.5, 0.3362], ["Ga", 0.6667, 0.8333, 0.3362], ["Ga", 0.5, 0.0, 0.3362], ["Ga", 0.6667, 0.3333, 0.3362], ["Ga", 0.8333, 0.6667, 0.3362], ["Ga", 0.8333, 0.1667, 0.3362], ["N", 0.1667, 0.6667, 0.324], ["N", 0.3333, 1.0, 0.324], ["N", 0.1667, 0.1667, 0.324], ["N", 0.3333, 0.5, 0.324], ["N", 0.5, 0.8333, 0.324], ["N", 0.5, 0.3333, 0.324], ["N", 0.6667, 0.6667, 0.324], ["N", 0.8333, 1.0, 0.324], ["N", 0.6667, 0.1667, 0.324], ["N", 0.8333, 0.5, 0.324], ["N", 0.0, 0.8333, 0.324], ["N", 1.0, 0.3333, 0.324], ["H", 0.3333, 1.0, 0.3046], ["H", 0.1667, 0.1667, 0.3046], ["H", 0.3333, 0.5, 0.3046], ["H", 0.5, 0.8333, 0.3046], ["H", 0.6667, 0.6667, 0.3046], ["H", 0.6667, 0.1667, 0.3046], ["H", 0.8333, 0.5, 0.3046], ["H", 0.0, 0.8333, 0.3046], ["H", 1.0, 0.3333, 0.3046], ["Ga", 0.9998, 0.495, 0.0091], ["Ga", 0.1692, 0.8331, 0.9981], ["Ga", 0.9967, 0.0067, 0.9994], ["Ga", 0.1738, 0.3357, 0.9997], ["Ga", 0.335, 0.6674, 0.0086], ["Ga", 0.3272, 0.1555, 0.9963], ["Ga", 0.5053, 0.4943, 0.9963], ["Ga", 0.6595, 0.8206, 0.9969], ["Ga", 0.5032, 0.0007, 0.9998], ["Ga", 0.6635, 0.3303, 0.0068], ["Ga", 0.8369, 0.6696, 0.9988], ["Ga", 0.8349, 0.1698, 0.9984], ["N", 0.1653, 0.6648, 0.0137], ["N", 0.3346, 0.9956, 0.012], ["N", 0.1686, 0.1681, 0.0119], ["N", 0.3399, 0.5011, 0.0117], ["N", 0.5022, 0.8328, 0.0129], ["N", 0.4941, 0.3256, 0.0115], ["N", 0.6664, 0.6601, 0.0115], ["N", 0.8231, 0.996, 0.011], ["N", 0.6717, 0.1685, 0.0129], ["N", 0.8334, 0.4985, 0.013], ["N", 0.0035, 0.839, 0.011], ["N", 0.004, 0.3303, 0.0132], ["Ga", 0.1672, 0.6695, 0.0516], ["Ga", 0.3336, 0.0003, 0.0487], ["Ga", 0.1671, 0.1656, 0.0488], ["Ga", 0.3345, 0.4974, 0.0499], ["Ga", 0.504, 0.8363, 0.0502], ["Ga", 0.4961, 0.3319, 0.0493], ["Ga", 0.6661, 0.6661, 0.0484], ["Ga", 0.8316, 0.9985, 0.0484], ["Ga", 0.6676, 0.1652, 0.0502], ["Ga", 0.8319, 0.5015, 0.0512], ["Ga", 0.0009, 0.8351, 0.0485], ["Ga", 0.0003, 0.3293, 0.0505], ["N", 0.0, 0.5, 0.0616], ["N", 0.1667, 0.8333, 0.0616], ["N", 0.0, 0.0, 0.0616], ["N", 0.1667, 0.3333, 0.0616], ["N", 0.3333, 0.6667, 0.0616], ["N", 0.3333, 0.1667, 0.0616], ["N", 0.5, 0.5, 0.0616], ["N", 0.6667, 0.8333, 0.0616], ["N", 0.5, 0.0, 0.0616], ["N", 0.6667, 0.3333, 0.0616], ["N", 0.8333, 0.6667, 0.0616], ["N", 0.8333, 0.1667, 0.0616], ["Ga", 0.0, 0.5, 0.0988], ["Ga", 0.1667, 0.8333, 0.0988], ["Ga", 0.0, 0.0, 0.0988], ["Ga", 0.1667, 0.3333, 0.0988], ["Ga", 0.3333, 0.6667, 0.0988], ["Ga", 0.3333, 0.1667, 0.0988], ["Ga", 0.5, 0.5, 0.0988], ["Ga", 0.6667, 0.8333, 0.0988], ["Ga", 0.5, 0.0, 0.0988], ["Ga", 0.6667, 0.3333, 0.0988], ["Ga", 0.8333, 0.6667, 0.0988], ["Ga", 0.8333, 0.1667, 0.0988], ["N", 0.1667, 0.6667, 0.111], ["N", 0.3333, 1.0, 0.111], ["N", 0.1667, 0.1667, 0.111], ["N", 0.3333, 0.5, 0.111], ["N", 0.5, 0.8333, 0.111], ["N", 0.5, 0.3333, 0.111], ["N", 0.6667, 0.6667, 0.111], ["N", 0.8333, 1.0, 0.111], ["N", 0.6667, 0.1667, 0.111], ["N", 0.8333, 0.5, 0.111], ["N", 0.0, 0.8333, 0.111], ["N", 1.0, 0.3333, 0.111], ["Ga", 0.1667, 0.6667, 0.1482], ["Ga", 0.3333, 1.0, 0.1482], ["Ga", 0.1667, 0.1667, 0.1482], ["Ga", 0.3333, 0.5, 0.1482], ["Ga", 0.5, 0.8333, 0.1482], ["Ga", 0.5, 0.3333, 0.1482], ["Ga", 0.6667, 0.6667, 0.1482], ["Ga", 0.8333, 1.0, 0.1482], ["Ga", 0.6667, 0.1667, 0.1482], ["Ga", 0.8333, 0.5, 0.1482], ["Ga", 0.0, 0.8333, 0.1482], ["Ga", 1.0, 0.3333, 0.1482], ["N", 0.0, 0.5, 0.1604], ["N", 0.1667, 0.8333, 0.1604], ["N", 0.0, 0.0, 0.1604], ["N", 0.1667, 0.3333, 0.1604], ["N", 0.3333, 0.6667, 0.1604], ["N", 0.3333, 0.1667, 0.1604], ["N", 0.5, 0.5, 0.1604], ["N", 0.6667, 0.8333, 0.1604], ["N", 0.5, 0.0, 0.1604], ["N", 0.6667, 0.3333, 0.1604], ["N", 0.8333, 0.6667, 0.1604], ["N", 0.8333, 0.1667, 0.1604], ["Ga", 0.0, 0.5, 0.1977], ["Ga", 0.1667, 0.8333, 0.1977], ["Ga", 0.0, 0.0, 0.1977], ["Ga", 0.1667, 0.3333, 0.1977], ["Ga", 0.3333, 0.6667, 0.1977], ["Ga", 0.3333, 0.1667, 0.1977], ["Ga", 0.5, 0.5, 0.1977], ["Ga", 0.6667, 0.8333, 0.1977], ["Ga", 0.5, 0.0, 0.1977], ["Ga", 0.6667, 0.3333, 0.1977], ["Ga", 0.8333, 0.6667, 0.1977], ["Ga", 0.8333, 0.1667, 0.1977], ["N", 0.1667, 0.6667, 0.2098], ["N", 0.3333, 1.0, 0.2098], ["N", 0.1667, 0.1667, 0.2098], ["N", 0.3333, 0.5, 0.2098], ["N", 0.5, 0.8333, 0.2098], ["N", 0.5, 0.3333, 0.2098], ["N", 0.6667, 0.6667, 0.2098], ["N", 0.8333, 1.0, 0.2098], ["N", 0.6667, 0.1667, 0.2098], ["N", 0.8333, 0.5, 0.2098], ["N", 0.0, 0.8333, 0.2098], ["N", 1.0, 0.3333, 0.2098], ["H", 0.3333, 1.0, 0.2293], ["H", 0.1667, 0.1667, 0.2293], ["H", 0.3333, 0.5, 0.2293], ["H", 0.5, 0.8333, 0.2293], ["H", 0.6667, 0.6667, 0.2293], ["H", 0.6667, 0.1667, 0.2293], ["H", 0.8333, 0.5, 0.2293], ["H", 0.0, 0.8333, 0.2293], ["H", 1.0, 0.3333, 0.2293], ["Sr", 0.0121, 0.1008, 0.8722], ["O", 0.5365, 0.9964, 0.5737], ["O", 0.8633, 0.1943, 0.5689], ["Sr", 0.3472, 0.8646, 0.7183], ["Sr", 0.9018, 0.7919, 0.8291], ["Sr", 0.1773, 0.4266, 0.697], ["Sr", 0.1733, 0.4418, 0.8853], ["O", 0.3525, 0.4455, 0.6081], ["O", 0.0588, 0.2342, 0.6647], ["O", 0.3784, 0.0222, 0.6802], ["Sr", 0.9119, 0.4513, 0.6449], ["O", 0.1181, 0.892, 0.8523], ["O", 0.3997, 0.0854, 0.8232], ["O", 0.7495, 0.0646, 0.7737], ["Sr", 0.932, 0.9579, 0.6488], ["O", 0.5726, 0.9739, 0.9071], ["O", 0.7599, 0.7672, 0.7918], ["Sr", 0.1942, 0.0312, 0.7342], ["O", 0.8121, 0.4409, 0.746], ["O", 0.9524, 0.2818, 0.8671], ["Sr", 0.1807, 0.8279, 0.6564], ["Sr", 0.7167, 0.1863, 0.8816], ["O", 0.8865, 0.8897, 0.7376], ["Sr", 0.481, 0.7586, 0.8824], ["O", 0.174, 0.3531, 0.9648], ["O", 0.1212, 0.5895, 0.6724], ["Al", 0.0213, 0.2085, 0.9522], ["Sr", 0.5085, 0.4615, 0.8626], ["O", 0.4527, 0.5401, 0.9078], ["O", 0.21, 0.6311, 0.9186], ["Sr", 0.0022, 0.571, 0.9438], ["O", 0.7288, 0.8015, 0.6216], ["Sr", 0.239, 0.8228, 0.8206], ["Al", 0.5763, 0.1986, 0.8331], ["O", 0.9996, 0.0109, 0.571], ["Sr", 0.3482, 0.0042, 0.5983], ["O", 0.2569, 0.266, 0.8703], ["O", 0.2957, 0.1113, 0.9632], ["Sr", 0.5916, 0.8495, 0.6741], ["O", 0.0546, 0.9706, 0.6911], ["O", 0.4291, 0.4242, 0.8182], ["Sr", 0.2544, 0.1691, 0.6734], ["Sr", 0.3245, 0.0886, 0.8697], ["O", 0.321, 0.6434, 0.5704], ["O", 0.8566, 0.3063, 0.6881], ["O", 0.6244, 0.7759, 0.963], ["Sr", 0.8906, 0.7, 0.7592], ["Al", 0.3316, 0.4921, 0.5778], ["O", 0.8762, 0.2216, 0.9643], ["O", 0.4437, 0.8026, 0.7951], ["O", 0.5738, 0.2748, 0.8632], ["O", 0.166, 0.0236, 0.6296], ["O", 0.1696, 0.7878, 0.9651], ["Sr", 0.6838, 0.6144, 0.9344], ["Sr", 0.7118, 0.9968, 0.9425], ["O", 0.7679, 0.781, 0.6843], ["Sr", 0.9292, 0.5474, 0.7056], ["O", 0.9797, 0.0419, 0.9654], ["O", 0.4586, 0.5898, 0.6659], ["O", 0.3208, 0.3094, 0.7134], ["Sr", 0.8382, 0.2208, 0.735], ["Sr", 0.125, 0.6545, 0.5963], ["Sr", 0.3692, 0.5901, 0.9457], ["O", 0.9944, 0.4878, 0.5652], ["Sr", 0.5411, 0.5711, 0.7068], ["Sr", 0.5299, 0.79, 0.598], ["O", 0.8537, 0.6518, 0.9656], ["Sr", 0.1137, 0.7415, 0.8857], ["O", 0.014, 0.3789, 0.6109], ["Sr", 0.9178, 0.7994, 0.5948], ["Al", 0.8851, 0.1759, 0.675], ["O", 0.4962, 0.7663, 0.717], ["Sr", 0.5585, 0.325, 0.7307], ["Sr", 0.2394, 0.1893, 0.8162], ["O", 0.3704, 0.2013, 0.5721], ["Sr", 0.6032, 0.7882, 0.7588], ["Sr", 0.2674, 0.5388, 0.6408], ["O", 0.9197, 0.6739, 0.9145], ["O", 0.4442, 0.081, 0.7426], ["Sr", 0.935, 0.0191, 0.7785], ["O", 0.5432, 0.522, 0.7537], ["O", 0.4934, 0.537, 0.565], ["O", 0.7846, 0.6052, 0.568], ["O", 0.6271, 0.7202, 0.8532], ["Sr", 0.3339, 0.5768, 0.8184], ["O", 0.0123, 0.705, 0.7988], ["O", 0.1625, 0.8429, 0.5713], ["Sr", 0.0489, 0.8968, 0.9418], ["O", 0.6534, 0.0921, 0.84], ["Sr", 0.9031, 0.2633, 0.8207], ["O", 0.4867, 0.4608, 0.9625], ["O", 0.5471, 0.0115, 0.9671], ["O", 0.9473, 0.047, 0.8263], ["O", 0.9516, 0.6746, 0.6316], ["Sr", 0.0544, 0.5432, 0.7685], ["Sr", 0.6085, 0.2121, 0.6685], ["O", 0.3403, 0.7871, 0.6232], ["O", 0.8398, 0.0491, 0.6994], ["Sr", 0.2663, 0.3741, 0.7583], ["Sr", 0.7339, 0.154, 0.6075], ["O", 0.1043, 0.7469, 0.7349], ["O", 0.667, 0.4409, 0.6877], ["O", 0.2663, 0.666, 0.8569], ["O", 0.2313, 0.9966, 0.9102], ["O", 0.755, 0.0912, 0.6512], ["Sr", 0.6671, 0.8946, 0.8211], ["Al", 0.8881, 0.918, 0.7049], ["Sr", 0.537, 0.0673, 0.7825], ["Sr", 0.3071, 0.2593, 0.9289], ["Sr", 0.5821, 0.4156, 0.5901], ["Sr", 0.1706, 0.185, 0.5982], ["O", 0.165, 0.3548, 0.5667], ["O", 0.1261, 0.4153, 0.7974], ["Sr", 0.3691, 0.939, 0.9366], ["Sr", 0.629, 0.4923, 0.7939], ["Al", 0.0072, 0.3515, 0.5782], ["O", 0.6764, 0.3055, 0.8081], ["Sr", 0.6811, 0.6006, 0.6511], ["O", 0.1823, 0.1429, 0.7722], ["O", 0.6521, 0.3036, 0.6243], ["O", 0.048, 0.1971, 0.9202], ["O", 0.0801, 0.3964, 0.7367]]}, "structure_after_r2scan": {"lattice_angstrom": [[9.567, 5.524, 0.0], [-9.567, 5.524, 0.0], [0.0, 0.0, 52.557]], "sites_fractional": [["Ga", 0.0021, 0.5029, 0.5313], ["Ga", 0.1663, 0.8379, 0.537], ["Ga", 0.0023, 0.0012, 0.5369], ["Ga", 0.1653, 0.3321, 0.5311], ["Ga", 0.3289, 0.6652, 0.5349], ["Ga", 0.3382, 0.1705, 0.5377], ["Ga", 0.5013, 0.5067, 0.5316], ["Ga", 0.6684, 0.8346, 0.5273], ["Ga", 0.5036, 1.0, 0.5392], ["Ga", 0.6704, 0.3363, 0.5272], ["Ga", 0.8302, 0.6608, 0.5358], ["Ga", 0.8366, 0.1696, 0.5346], ["N", 0.1696, 0.6736, 0.5217], ["N", 0.3395, 0.004, 0.5241], ["N", 0.171, 0.1663, 0.5224], ["N", 0.331, 0.5018, 0.5203], ["N", 0.4987, 0.8336, 0.5229], ["N", 0.5022, 0.337, 0.5217], ["N", 0.6702, 0.6695, 0.5203], ["N", 0.8354, 0.0033, 0.5219], ["N", 0.6663, 0.1651, 0.5227], ["N", 0.8355, 0.5019, 0.5198], ["N", 0.9968, 0.8317, 0.523], ["N", 0.9995, 0.3325, 0.52], ["Ga", 0.1679, 0.6692, 0.4849], ["Ga", 0.334, 0.0004, 0.4865], ["Ga", 0.1675, 0.1656, 0.4853], ["Ga", 0.3323, 0.5007, 0.484], ["Ga", 0.4973, 0.8334, 0.4847], ["Ga", 0.4976, 0.3325, 0.4842], ["Ga", 0.6681, 0.6661, 0.4835], ["Ga", 0.8365, 0.0024, 0.4844], ["Ga", 0.666, 0.1638, 0.4847], ["Ga", 0.8351, 0.5022, 0.4833], ["Ga", 0.0001, 0.8332, 0.4859], ["Ga", 0.9999, 0.3332, 0.4838], ["N", 0.0, 0.5, 0.4723], ["N", 0.1667, 0.8333, 0.4723], ["N", 0.0, 0.0, 0.4723], ["N", 0.1667, 0.3333, 0.4723], ["N", 0.3333, 0.6667, 0.4723], ["N", 0.3333, 0.1667, 0.4723], ["N", 0.5, 0.5, 0.4723], ["N", 0.6667, 0.8333, 0.4723], ["N", 0.5, 0.0, 0.4723], ["N", 0.6667, 0.3333, 0.4723], ["N", 0.8333, 0.6667, 0.4723], ["N", 0.8333, 0.1667, 0.4723], ["Ga", 0.0, 0.5, 0.435], ["Ga", 0.1667, 0.8333, 0.435], ["Ga", 0.0, 0.0, 0.435], ["Ga", 0.1667, 0.3333, 0.435], ["Ga", 0.3333, 0.6667, 0.435], ["Ga", 0.3333, 0.1667, 0.435], ["Ga", 0.5, 0.5, 0.435], ["Ga", 0.6667, 0.8333, 0.435], ["Ga", 0.5, 0.0, 0.435], ["Ga", 0.6667, 0.3333, 0.435], ["Ga", 0.8333, 0.6667, 0.435], ["Ga", 0.8333, 0.1667, 0.435], ["N", 0.1667, 0.6667, 0.4228], ["N", 0.3333, 1.0, 0.4228], ["N", 0.1667, 0.1667, 0.4228], ["N", 0.3333, 0.5, 0.4228], ["N", 0.5, 0.8333, 0.4228], ["N", 0.5, 0.3333, 0.4228], ["N", 0.6667, 0.6667, 0.4228], ["N", 0.8333, 1.0, 0.4228], ["N", 0.6667, 0.1667, 0.4228], ["N", 0.8333, 0.5, 0.4228], ["N", 0.0, 0.8333, 0.4228], ["N", 1.0, 0.3333, 0.4228], ["Ga", 0.1667, 0.6667, 0.3856], ["Ga", 0.3333, 1.0, 0.3856], ["Ga", 0.1667, 0.1667, 0.3856], ["Ga", 0.3333, 0.5, 0.3856], ["Ga", 0.5, 0.8333, 0.3856], ["Ga", 0.5, 0.3333, 0.3856], ["Ga", 0.6667, 0.6667, 0.3856], ["Ga", 0.8333, 1.0, 0.3856], ["Ga", 0.6667, 0.1667, 0.3856], ["Ga", 0.8333, 0.5, 0.3856], ["Ga", 0.0, 0.8333, 0.3856], ["Ga", 1.0, 0.3333, 0.3856], ["N", 0.0, 0.5, 0.3734], ["N", 0.1667, 0.8333, 0.3734], ["N", 0.0, 0.0, 0.3734], ["N", 0.1667, 0.3333, 0.3734], ["N", 0.3333, 0.6667, 0.3734], ["N", 0.3333, 0.1667, 0.3734], ["N", 0.5, 0.5, 0.3734], ["N", 0.6667, 0.8333, 0.3734], ["N", 0.5, 0.0, 0.3734], ["N", 0.6667, 0.3333, 0.3734], ["N", 0.8333, 0.6667, 0.3734], ["N", 0.8333, 0.1667, 0.3734], ["Ga", 0.0, 0.5, 0.3362], ["Ga", 0.1667, 0.8333, 0.3362], ["Ga", 0.0, 0.0, 0.3362], ["Ga", 0.1667, 0.3333, 0.3362], ["Ga", 0.3333, 0.6667, 0.3362], ["Ga", 0.3333, 0.1667, 0.3362], ["Ga", 0.5, 0.5, 0.3362], ["Ga", 0.6667, 0.8333, 0.3362], ["Ga", 0.5, 0.0, 0.3362], ["Ga", 0.6667, 0.3333, 0.3362], ["Ga", 0.8333, 0.6667, 0.3362], ["Ga", 0.8333, 0.1667, 0.3362], ["N", 0.1667, 0.6667, 0.324], ["N", 0.3333, 1.0, 0.324], ["N", 0.1667, 0.1667, 0.324], ["N", 0.3333, 0.5, 0.324], ["N", 0.5, 0.8333, 0.324], ["N", 0.5, 0.3333, 0.324], ["N", 0.6667, 0.6667, 0.324], ["N", 0.8333, 1.0, 0.324], ["N", 0.6667, 0.1667, 0.324], ["N", 0.8333, 0.5, 0.324], ["N", 0.0, 0.8333, 0.324], ["N", 1.0, 0.3333, 0.324], ["H", 0.3333, 1.0, 0.3046], ["H", 0.1667, 0.1667, 0.3046], ["H", 0.3333, 0.5, 0.3046], ["H", 0.5, 0.8333, 0.3046], ["H", 0.6667, 0.6667, 0.3046], ["H", 0.6667, 0.1667, 0.3046], ["H", 0.8333, 0.5, 0.3046], ["H", 0.0, 0.8333, 0.3046], ["H", 1.0, 0.3333, 0.3046], ["Ga", 0.999, 0.4952, 0.0081], ["Ga", 0.1673, 0.8348, 0.9977], ["Ga", 0.9958, 0.0064, 0.9997], ["Ga", 0.1724, 0.3354, 0.9992], ["Ga", 0.3346, 0.668, 0.0079], ["Ga", 0.3255, 0.1568, 0.9955], ["Ga", 0.5046, 0.4954, 0.9961], ["Ga", 0.6601, 0.8223, 0.9967], ["Ga", 0.5011, 0.0008, 0.999], ["Ga", 0.6632, 0.3309, 0.006], ["Ga", 0.8346, 0.6681, 0.9986], ["Ga", 0.8334, 0.1689, 0.9986], ["N", 0.1647, 0.6655, 0.0133], ["N", 0.3333, 0.9969, 0.0117], ["N", 0.168, 0.1689, 0.0119], ["N", 0.3381, 0.501, 0.0116], ["N", 0.5017, 0.8335, 0.0126], ["N", 0.4941, 0.3263, 0.0113], ["N", 0.6655, 0.6612, 0.0116], ["N", 0.8225, 0.9965, 0.0114], ["N", 0.67, 0.1683, 0.0127], ["N", 0.8329, 0.4983, 0.0133], ["N", 0.0012, 0.8382, 0.0111], ["N", 0.0031, 0.3307, 0.0131], ["Ga", 0.167, 0.6693, 0.051], ["Ga", 0.3334, 0.0005, 0.0483], ["Ga", 0.1672, 0.166, 0.0486], ["Ga", 0.3343, 0.4975, 0.0495], ["Ga", 0.5038, 0.8364, 0.0497], ["Ga", 0.496, 0.3318, 0.0489], ["Ga", 0.666, 0.6663, 0.0482], ["Ga", 0.8313, 0.9985, 0.0484], ["Ga", 0.6673, 0.1653, 0.0497], ["Ga", 0.8319, 0.5013, 0.0508], ["Ga", 0.0004, 0.8349, 0.0483], ["Ga", 0.0003, 0.3298, 0.0502], ["N", 0.0, 0.5, 0.0616], ["N", 0.1667, 0.8333, 0.0616], ["N", 0.0, 0.0, 0.0616], ["N", 0.1667, 0.3333, 0.0616], ["N", 0.3333, 0.6667, 0.0616], ["N", 0.3333, 0.1667, 0.0616], ["N", 0.5, 0.5, 0.0616], ["N", 0.6667, 0.8333, 0.0616], ["N", 0.5, 0.0, 0.0616], ["N", 0.6667, 0.3333, 0.0616], ["N", 0.8333, 0.6667, 0.0616], ["N", 0.8333, 0.1667, 0.0616], ["Ga", 0.0, 0.5, 0.0988], ["Ga", 0.1667, 0.8333, 0.0988], ["Ga", 0.0, 0.0, 0.0988], ["Ga", 0.1667, 0.3333, 0.0988], ["Ga", 0.3333, 0.6667, 0.0988], ["Ga", 0.3333, 0.1667, 0.0988], ["Ga", 0.5, 0.5, 0.0988], ["Ga", 0.6667, 0.8333, 0.0988], ["Ga", 0.5, 0.0, 0.0988], ["Ga", 0.6667, 0.3333, 0.0988], ["Ga", 0.8333, 0.6667, 0.0988], ["Ga", 0.8333, 0.1667, 0.0988], ["N", 0.1667, 0.6667, 0.111], ["N", 0.3333, 1.0, 0.111], ["N", 0.1667, 0.1667, 0.111], ["N", 0.3333, 0.5, 0.111], ["N", 0.5, 0.8333, 0.111], ["N", 0.5, 0.3333, 0.111], ["N", 0.6667, 0.6667, 0.111], ["N", 0.8333, 1.0, 0.111], ["N", 0.6667, 0.1667, 0.111], ["N", 0.8333, 0.5, 0.111], ["N", 0.0, 0.8333, 0.111], ["N", 1.0, 0.3333, 0.111], ["Ga", 0.1667, 0.6667, 0.1482], ["Ga", 0.3333, 1.0, 0.1482], ["Ga", 0.1667, 0.1667, 0.1482], ["Ga", 0.3333, 0.5, 0.1482], ["Ga", 0.5, 0.8333, 0.1482], ["Ga", 0.5, 0.3333, 0.1482], ["Ga", 0.6667, 0.6667, 0.1482], ["Ga", 0.8333, 1.0, 0.1482], ["Ga", 0.6667, 0.1667, 0.1482], ["Ga", 0.8333, 0.5, 0.1482], ["Ga", 0.0, 0.8333, 0.1482], ["Ga", 1.0, 0.3333, 0.1482], ["N", 0.0, 0.5, 0.1604], ["N", 0.1667, 0.8333, 0.1604], ["N", 0.0, 0.0, 0.1604], ["N", 0.1667, 0.3333, 0.1604], ["N", 0.3333, 0.6667, 0.1604], ["N", 0.3333, 0.1667, 0.1604], ["N", 0.5, 0.5, 0.1604], ["N", 0.6667, 0.8333, 0.1604], ["N", 0.5, 0.0, 0.1604], ["N", 0.6667, 0.3333, 0.1604], ["N", 0.8333, 0.6667, 0.1604], ["N", 0.8333, 0.1667, 0.1604], ["Ga", 0.0, 0.5, 0.1977], ["Ga", 0.1667, 0.8333, 0.1977], ["Ga", 0.0, 0.0, 0.1977], ["Ga", 0.1667, 0.3333, 0.1977], ["Ga", 0.3333, 0.6667, 0.1977], ["Ga", 0.3333, 0.1667, 0.1977], ["Ga", 0.5, 0.5, 0.1977], ["Ga", 0.6667, 0.8333, 0.1977], ["Ga", 0.5, 0.0, 0.1977], ["Ga", 0.6667, 0.3333, 0.1977], ["Ga", 0.8333, 0.6667, 0.1977], ["Ga", 0.8333, 0.1667, 0.1977], ["N", 0.1667, 0.6667, 0.2098], ["N", 0.3333, 1.0, 0.2098], ["N", 0.1667, 0.1667, 0.2098], ["N", 0.3333, 0.5, 0.2098], ["N", 0.5, 0.8333, 0.2098], ["N", 0.5, 0.3333, 0.2098], ["N", 0.6667, 0.6667, 0.2098], ["N", 0.8333, 1.0, 0.2098], ["N", 0.6667, 0.1667, 0.2098], ["N", 0.8333, 0.5, 0.2098], ["N", 0.0, 0.8333, 0.2098], ["N", 1.0, 0.3333, 0.2098], ["H", 0.3333, 1.0, 0.2293], ["H", 0.1667, 0.1667, 0.2293], ["H", 0.3333, 0.5, 0.2293], ["H", 0.5, 0.8333, 0.2293], ["H", 0.6667, 0.6667, 0.2293], ["H", 0.6667, 0.1667, 0.2293], ["H", 0.8333, 0.5, 0.2293], ["H", 0.0, 0.8333, 0.2293], ["H", 1.0, 0.3333, 0.2293], ["Sr", 0.9979, 0.1028, 0.872], ["O", 0.5327, 0.9926, 0.5735], ["O", 0.8607, 0.1958, 0.5688], ["Sr", 0.3306, 0.8659, 0.7187], ["Sr", 0.8852, 0.795, 0.8297], ["Sr", 0.157, 0.4293, 0.6983], ["Sr", 0.1641, 0.4472, 0.8847], ["O", 0.3489, 0.4507, 0.6087], ["O", 0.0456, 0.238, 0.6657], ["O", 0.3665, 0.0212, 0.6802], ["Sr", 0.9027, 0.4464, 0.6452], ["O", 0.1052, 0.8964, 0.8525], ["O", 0.3858, 0.0901, 0.8231], ["O", 0.7356, 0.0706, 0.7753], ["Sr", 0.9218, 0.9703, 0.6497], ["O", 0.5676, 0.9747, 0.9067], ["O", 0.7404, 0.7681, 0.7924], ["Sr", 0.1684, 0.0174, 0.7362], ["O", 0.7954, 0.4444, 0.7455], ["O", 0.9422, 0.2866, 0.8675], ["Sr", 0.1676, 0.8283, 0.6567], ["Sr", 0.7053, 0.1887, 0.881], ["O", 0.8779, 0.8925, 0.7384], ["Sr", 0.4741, 0.7597, 0.8825], ["O", 0.1676, 0.353, 0.9644], ["O", 0.108, 0.5903, 0.6718], ["Al", 0.0156, 0.2045, 0.9526], ["Sr", 0.4965, 0.465, 0.863], ["O", 0.446, 0.5409, 0.9079], ["O", 0.2128, 0.6424, 0.9188], ["Sr", 0.9998, 0.5754, 0.9428], ["O", 0.7297, 0.8115, 0.6207], ["Sr", 0.224, 0.8287, 0.8199], ["Al", 0.5631, 0.2034, 0.8329], ["O", 0.9989, 0.0133, 0.5706], ["Sr", 0.3481, 0.0071, 0.5997], ["O", 0.2462, 0.269, 0.8737], ["O", 0.2909, 0.1154, 0.9625], ["Sr", 0.5798, 0.8578, 0.6767], ["O", 0.0424, 0.9755, 0.6919], ["O", 0.4075, 0.4252, 0.8198], ["Sr", 0.2425, 0.1716, 0.6756], ["Sr", 0.3134, 0.0926, 0.8691], ["O", 0.3208, 0.6443, 0.5702], ["O", 0.8434, 0.3106, 0.6885], ["O", 0.6262, 0.7804, 0.9628], ["Sr", 0.8689, 0.6974, 0.76], ["Al", 0.3291, 0.4931, 0.5782], ["O", 0.8713, 0.2195, 0.9646], ["O", 0.4264, 0.8045, 0.7953], ["O", 0.5624, 0.28, 0.863], ["O", 0.1519, 0.0199, 0.6292], ["O", 0.1629, 0.7901, 0.9648], ["Sr", 0.6801, 0.6154, 0.9339], ["Sr", 0.7093, 0.9998, 0.9414], ["O", 0.7579, 0.7895, 0.6849], ["Sr", 0.9093, 0.5494, 0.7058], ["O", 0.976, 0.0401, 0.9663], ["O", 0.4597, 0.6094, 0.6647], ["O", 0.31, 0.3245, 0.7129], ["Sr", 0.8197, 0.2254, 0.7365], ["Sr", 0.1146, 0.6549, 0.5972], ["Sr", 0.3659, 0.5908, 0.9453], ["O", 0.9934, 0.4884, 0.5651], ["Sr", 0.5216, 0.5712, 0.707], ["Sr", 0.5196, 0.787, 0.6006], ["O", 0.8432, 0.6381, 0.9658], ["Sr", 0.1081, 0.7459, 0.8847], ["O", 0.0112, 0.3787, 0.611], ["Sr", 0.9142, 0.803, 0.5957], ["Al", 0.8723, 0.1791, 0.6766], ["O", 0.476, 0.7639, 0.7181], ["Sr", 0.5404, 0.3273, 0.7314], ["Sr", 0.2209, 0.188, 0.8161], ["O", 0.3685, 0.2017, 0.5719], ["Sr", 0.5815, 0.785, 0.7599], ["Sr", 0.258, 0.5393, 0.6419], ["O", 0.9179, 0.6806, 0.9145], ["O", 0.4265, 0.0822, 0.7428], ["Sr", 0.917, 0.0187, 0.7789], ["O", 0.5254, 0.5239, 0.7543], ["O", 0.4872, 0.5288, 0.565], ["O", 0.7824, 0.6058, 0.5681], ["O", 0.626, 0.727, 0.8541], ["Sr", 0.3134, 0.5779, 0.8183], ["O", 0.0001, 0.7131, 0.7987], ["O", 0.1635, 0.8455, 0.5712], ["Sr", 0.0467, 0.9036, 0.9404], ["O", 0.6391, 0.0962, 0.8398], ["Sr", 0.8865, 0.2644, 0.8196], ["O", 0.4853, 0.4651, 0.9625], ["O", 0.5409, 0.0109, 0.9663], ["O", 0.9358, 0.0514, 0.8264], ["O", 0.9424, 0.6666, 0.6302], ["Sr", 0.0415, 0.5499, 0.7682], ["Sr", 0.5941, 0.2133, 0.6685], ["O", 0.3273, 0.7883, 0.6231], ["O", 0.8264, 0.0538, 0.7011], ["Sr", 0.2483, 0.3746, 0.7585], ["Sr", 0.7294, 0.1465, 0.6079], ["O", 0.0866, 0.7473, 0.7351], ["O", 0.65, 0.4428, 0.6869], ["O", 0.256, 0.6674, 0.8575], ["O", 0.2287, 0.9978, 0.9097], ["O", 0.7468, 0.0919, 0.6521], ["Sr", 0.6517, 0.8975, 0.8214], ["Al", 0.8769, 0.9233, 0.7059], ["Sr", 0.5196, 0.0679, 0.7829], ["Sr", 0.2958, 0.256, 0.9256], ["Sr", 0.579, 0.4165, 0.5919], ["Sr", 0.1684, 0.1857, 0.5986], ["O", 0.1627, 0.3558, 0.5667], ["O", 0.1094, 0.4184, 0.7969], ["Sr", 0.3631, 0.9325, 0.9351], ["Sr", 0.6075, 0.4943, 0.7951], ["Al", 0.0044, 0.3519, 0.5786], ["O", 0.6603, 0.3096, 0.8077], ["Sr", 0.6759, 0.614, 0.6523], ["O", 0.1657, 0.1437, 0.7725], ["O", 0.6323, 0.2825, 0.6229], ["O", 0.0317, 0.1806, 0.9207], ["O", 0.0607, 0.3962, 0.7376]]}, "definitions": "The barrier for holes is the channel's valence edge less the insulator's, and that for electrons is the insulator's conduction edge less the channel's. By our own rule, the glass's valence edge passes over one filled level for every 20 anions, which in oxides usually puts it 0.2 to 0.7 eV under the highest, and with nitrogen can put it further. Its conduction edge passes over up to as many empty levels that are spread over fewer than ten atoms.", "run_times": ["r²SCAN and HSE06 on the channel's crystal (4 atoms): 11 s on 16 vCPUs (Intel Xeon).", "melt, quench and vibrations of the glass with PET-MAD, 6 runs (113 atoms): 2,340 to 8,472 s each on 4 vCPUs (AMD EPYC).", "r²SCAN relaxation of the glass in the DFT code, 6 runs (113 atoms): 171 to 384 s each on 16 vCPUs (AMD EPYC, Intel Xeon).", "levels of the glass in the DFT code, once with HSE06 and twice with dielectric-dependent PBE0, 6 runs (113 atoms): 332 to 645 s each on 16 vCPUs (AMD EPYC, Intel Xeon).", "melt and quench of the insulator on the channel with PET-MAD, 10 runs (290 atoms): 685 to 2,175 s each on 16 vCPUs (AMD EPYC, Intel Xeon).", "r²SCAN relaxation of the stack in the DFT code, 10 runs (380 atoms): 711 to 2,630 s each on 16 vCPUs (Intel Xeon)."]}